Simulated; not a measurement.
{"formula": "Ba3Cu3Sc4O12", "space_group": "I4/mcm", "property": "relaxed structure and formation energy", "method": {"name": "r²SCAN", "program": "dft", "known_error": "On oxides and halides in our tests, it missed measured formation enthalpies by 0.07 eV per atom and volumes by 1% on average. Its competing phases and elements may have used any of our builds. Put on one zero, their energies agreed within 0.13 meV per atom in nine of ten, but about one magnetic run in fifty ended in another state."}, "notes": ["A learned potential took the relaxation's first steps, and DFT finished it. No distortion of lower symmetry was looked for, except any that an order of spins or orbitals brings, so the crystal may be unstable against one.", "The hull is built from a list of measured and predicted phases of these elements, in the same method. Most of those were relaxed by a learned potential and then loosely by DFT, which in a few left the potential's cell as it was.", "In our tests the cohesive energies of 22 transition metals missed by 0.4 eV per atom on average, and a compound carries its elements' errors in proportion.", "A label such as Ba1 counts that element's sites, in the structure's order.", "The formation energy is relative to bcc Ba, fcc Cu, hcp Sc (ferromagnetic in r²SCAN, unlike the real metal; the moments lower that metal by about 40 meV per Sc atom) and O₂ molecules.", "Our list of phases has no other structure of this formula, so none was compared.", "r²SCAN binds monovalent Cu in oxides too weakly against divalent Cu and the metal, by about 0.1 eV for each Cu atom in our test against measurement. So it makes Cu₂O unstable against CuO and Cu, though the real one is stable.", "r²SCAN can choose the wrong magnetic order, or give one to a crystal that really has none."], "caution": "Some of these results are doubtful; see the notes after them.", "values": {"formation_energy_eV_per_atom": -2.794, "energy_above_hull_meV_per_atom": 0, "cohesive_energy_eV_per_atom": 5.88, "band_gap_eV": 1.17, "gap_is_direct": false, "least_direct_gap_eV": 2.09, "density_g_per_cm3": 5.44, "volume_Å3_per_atom": 13.51, "magnetic_order": "ferromagnetic", "kind_of_order_is_decided_in_this_method": false, "net_moment_μB_per_formula_unit": 3.0, "dimensions_of_bonding": 3, "is_polar": false, "nearest_neighbours_Å": {"Cu–O": 1.94, "Sc–O": 2.04, "Ba–O": 2.68}, "neighbours": {"Ba1": "12 O (8 at 3.00 and 4 at 3.14 Å) [BaO₁₂ cuboctahedron]", "Ba2": "8 O (2 at 2.68, 2 at 2.89 and 4 at 2.97 Å) and 1 Cu at 2.91 Å [4 more O at 3.31 to 3.34 Å]", "Cu1": "4 O at 1.95 Å and 4 Cu at 2.73 Å [CuO₄ square]", "Cu2": "4 O (2 at 1.94 and 2 at 1.99 Å) and 2 Cu at 2.73 Å [CuO₄ square]", "Sc": "6 O (2 at 2.04, 2 at 2.11 and 2 at 2.19 Å) [ScO₆ octahedron, angles 78 to 97°]", "O1": "2 Sc at 2.04 Å (173° apart) and 4 Ba (2 at 2.97 and 2 at 3.00 Å)", "O2": "1 Cu at 1.99 Å, 2 Sc at 2.11 Å and 2 Ba at 2.68 and 3.14 Å", "O3": "2 Cu at 1.94 and 1.95 Å (89° apart), 2 Sc at 2.19 Å and 1 Ba at 2.89 Å"}, "shortest_distances_of_other_pairs_Å": {"Cu–Sc": 3.05, "Ba–Sc": 3.41}, "lowest_mixture_of_other_formulas": [{"formula": "Ba4Cu3ScO9", "space_group": "Pm-3n", "share_of_atoms": 0.386, "formation_energy_eV_per_atom": -2.284, "structure_is_by_analogy": true}, {"formula": "Sc2O3", "space_group": "Ia-3", "share_of_atoms": 0.341, "formation_energy_eV_per_atom": -3.857, "structure_is_from": "the Materials Project"}, {"formula": "Ba2CuScO4", "space_group": "P4/mmm", "share_of_atoms": 0.182, "formation_energy_eV_per_atom": -2.797, "structure_is_from": "the Materials Project"}, {"formula": "CuO", "space_group": "C2/c", "share_of_atoms": 0.091, "formation_energy_eV_per_atom": -0.771, "structure_is_from": "the Materials Project"}], "energy_above_that_mixture_meV_per_atom": -18}, "structure": {"cell": {"a": 11.912, "c": 8.38}, "sites": [["Ba", "4c", 0, 0, 0], ["Ba", "8h", 0.223, 0.723, 0], ["Cu", "4b", 0, 0.5, 0.25], ["Cu", "8h", 0.3957, 0.8957, 0], ["Sc", "16j", 0.2416, 0, 0.25], ["O", "16i", 0.1277, 0.1277, 0.25], ["O", "16k", 0.0018, 0.264, 0], ["O", "16l", 0.1155, 0.6155, 0.2695]], "relaxed_in": "r²SCAN", "before_relaxation": {"source": "a calculated one from the Materials Project", "space_group": "I4/mcm", "cell": {"a": 12.035, "c": 8.461}, "sites": [["Ba", "4c", 0, 0, 0], ["Ba", "8h", 0.2228, 0.7228, 0], ["Cu", "4b", 0, 0.5, 0.25], ["Cu", "8h", 0.3963, 0.8963, 0], ["Sc", "16j", 0.2411, 0, 0.25], ["O", "16i", 0.1275, 0.1275, 0.25], ["O", "16k", 0.0014, 0.2624, 0], ["O", "16l", 0.116, 0.616, 0.2693]]}}, "measured": ["The measured magnetic order is antiferromagnetic, k = (0, 1, 0), at 2 K, by neutron diffraction, on a powder (Koteswararao et al., arXiv:1203.0826, 2012).", "The measured Néel temperature is 16.2 K, by muon spin rotation, on a powder (Koteswararao et al., arXiv:1203.0826, 2012).", "A real order can be non-collinear, or repeat over a longer distance than any of the few arrangements that are calculated."], "notes_on_the_results": {"notes": ["Another state ties with parallel spins, which are shown by convention.", "Through its 12 O, Ba1 shares faces with 6 Ba and 8 Sc, and corners with 8 Ba and 4 Cu. Through its 8 O, Ba2 shares faces with 2 Ba and 4 Sc, edges with 2 Ba, and corners with 4 Ba, 6 Cu and 4 Sc. Through its 4 O, Cu1 shares edges with 4 Sc, and corners with 4 Ba and 4 Cu (Cu–O–Cu 89°). Through its 4 O, Cu2 shares edges with 4 Sc, and corners with 6 Ba and 2 Cu (Cu–O–Cu 89°). Through its 6 O, Sc shares faces with 4 Ba, edges with 3 Cu, and corners with 2 Ba and 6 Sc (Sc–O–Sc 165 to 173°).", "The relaxed crystal is itself among the listed phases, one from the Materials Project, and the Materials Project or the COD lists a sample in its space group.", "The magnetic order is undecided, since the lowest states are too close to rank with confidence.", "The gap depends on the order: in r²SCAN and on the same k-points, another state, with opposed spins and no net moment, has a gap that is 0.18 eV wider.", "The band gap runs from the top of the valence bands at the zone-boundary point k = (1, 0, 0) in the majority spin to the bottom of the conduction bands at Γ in the other. The least direct gap within one spin lies at Γ. Here k is in the reciprocal axes of the conventional cell.", "Without a U, the gap in r²SCAN of a compound with moments on an open d shell can be several times too narrow."]}, "run_times": {"relaxation_and_ground_state": ["The learned potential PET-MAD, first guess at the structure, which DFT may not use (44 atoms): 11 s on 4 vCPUs (AMD EPYC).", "r²SCAN single point, 21 runs (spin-polarised): from 12 s (44 atoms, 3×3×3 k-mesh, light settings) to 76 s (88 atoms, 48 k-points) on 16 vCPUs (AMD EPYC), summing to 12 min.", "r²SCAN single point (44 atoms, 3×3×3 k-mesh, light settings): 19 s on 4 vCPUs (AMD EPYC).", "r²SCAN relaxation (44 atoms, 3×3×3 k-mesh, spin-polarised, 5 steps): 25 s on 16 vCPUs (AMD EPYC).", "r²SCAN single point with band energies, 2 runs (44 atoms, 96 k-points, spin-polarised): 47 s (bands at 25 k-points) and 47 s (bands at 6 k-points) on 16 vCPUs (AMD EPYC).", "Together these used 3.6 vCPU-hours."]}}